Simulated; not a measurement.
{"formula": "InTaOBr2Cl2", "space_group": "C2", "property": "relaxed structure and formation energy", "method": {"name": "r²SCAN+rVV10", "program": "dft", "known_error": "On layered crystals in our tests, it missed measured formation enthalpies by 0.08 eV per atom and volumes by 1.9% on average. Its competing phases and elements may have used any of our builds. Put on one zero, their energies agreed within 0.13 meV per atom in nine of ten, but about one magnetic run in fifty ended in another state."}, "notes": ["The values with spin–orbit coupling rest on a further run, with no atom moved. All the others leave it out.", "The hull is built from a list of measured and predicted phases of these elements, in the same method. Most of those were relaxed by a learned potential and then loosely by DFT, which in a few left the potential's cell as it was.", "In our tests the cohesive energies of 22 transition metals missed by 0.4 eV per atom on average, and a compound carries its elements' errors in proportion.", "Our list of phases has no other structure of this formula, so none was compared.", "The gap of a halide in r²SCAN+rVV10 is typically 25 to 35% too narrow, by our tests."], "structure": {"cell": {"a": 12.564, "b": 3.868, "c": 7.585, "beta": 107.63}, "sites": [["In", "2a", 0, 0, 0], ["Ta", "2b", 0, 0.4896, 0.5], ["O", "2b", 0, 0.0119, 0.5], ["Br", "4c", 0.1531, 0.5185, 0.8102], ["Cl", "4c", 0.1358, 0.5198, 0.339]], "relaxed_in": "r²SCAN+rVV10", "before_relaxation": {"source": "a calculated one from the Open Quantum Materials Database", "space_group": "C2", "cell": {"a": 13.992, "b": 3.915, "c": 7.642, "beta": 106.49}, "sites": [["In", "2a", 0, 0, 0], ["Ta", "2b", 0, 0.4868, 0.5], ["O", "2b", 0, 0.01, 0.5], ["Br", "4c", 0.1379, 0.5146, 0.8043], ["Cl", "4c", 0.122, 0.5171, 0.3348]]}}, "values": {"formation_energy_eV_per_atom": -1.599, "energy_above_hull_meV_per_atom": 35, "cohesive_energy_eV_per_atom": 4.37, "band_gap_eV": 1.49, "gap_is_direct": false, "least_direct_gap_eV": 1.91, "density_g_per_cm3": 5.13, "volume_Å3_per_atom": 25.09, "magnetic_order": "none", "formation_energy_with_spin_orbit_eV_per_atom": -1.594, "band_gap_with_spin_orbit_eV": 1.48, "least_direct_gap_with_spin_orbit_eV": 1.83, "dimensions_of_bonding": 2, "is_polar": true, "nearest_neighbours_Å": {"Ta–O": 1.85, "Ta–Cl": 2.38, "Ta–Br": 2.55, "In–Cl": 3.21}, "neighbours": {"In": "4 Cl (2 at 3.21 and 2 at 3.30 Å) and 4 Br (2 at 3.30 and 2 at 3.39 Å) [InCl₄Br₄ cube]", "Ta": "2 O at 1.85 and 2.02 Å (180° apart), 2 Cl at 2.38 Å and 2 Br at 2.55 Å [TaO₂Cl₂Br₂ octahedron]", "O": "2 Ta at 1.85 and 2.02 Å (180° apart)", "Br": "1 Ta at 2.55 Å and 2 In at 3.30 and 3.39 Å", "Cl": "1 Ta at 2.38 Å and 2 In at 3.21 and 3.30 Å"}, "shortest_distances_of_other_pairs_Å": {"In–O": 3.79, "In–In": 3.87, "Ta–Ta": 3.87}, "lowest_mixture_of_other_formulas": [{"formula": "InTa6Cl18", "space_group": "R-3", "share_of_atoms": 0.357, "formation_energy_eV_per_atom": -1.575, "structure_is_by_analogy": true}, {"formula": "InBr3", "space_group": "C2/m", "share_of_atoms": 0.309, "formation_energy_eV_per_atom": -1.007, "structure_is_from": "the Materials Project"}, {"formula": "Ta2O5", "space_group": "C2/c", "share_of_atoms": 0.2, "formation_energy_eV_per_atom": -3.132, "structure_is_by_analogy": true}, {"formula": "In7Br9", "space_group": "Pa-3", "share_of_atoms": 0.095, "formation_energy_eV_per_atom": -0.812, "structure_is_from": "the Materials Project"}, {"formula": "InCl3", "space_group": "C2/m", "share_of_atoms": 0.038, "formation_energy_eV_per_atom": -1.461, "structure_is_by_analogy": true}], "energy_above_that_mixture_meV_per_atom": 35}, "notes_on_the_results": {"notes": ["DFT reaches this structure both by itself and after a learned potential has taken the relaxation's first steps. No distortion of lower symmetry was looked for, except any that an order of spins or orbitals brings, so the crystal may be unstable against one.", "Through its 4 Br and 4 Cl, In shares faces with 2 In, and edges with 4 Ta. Through its 2 O, 2 Br and 2 Cl, Ta shares edges with 4 In, and corners with 2 Ta (Ta–O–Ta 180°).", "The strongest bonds, judged by their lengths, form layers, and the shortest contact between those is Cl–Cl at 3.70 Å.", "The formation energy is relative to fcc In, bcc Ta, O₂ molecules, solid Br₂ and Cl₂ molecules.", "No moments survive from a start with parallel spins.", "The band gap is indirect, from the zone-boundary point k = (0, 0, 0.5) to the zone-boundary point k = (0.5, 0.5, 0). The least direct gap lies at the zone-boundary point k = (0, 0, 0.5). Here k is in the reciprocal axes of the conventional cell."]}, "run_times": {"relaxation_and_ground_state": ["The learned potential PET-MAD, first guess at the structure, which DFT may not use (7 atoms): 14 s on 4 vCPUs (AMD EPYC).", "r²SCAN+rVV10 single point, 3 runs (7 atoms): from 12 s to 38 s (both of those: 60 k-points, spin-polarised) on 4 vCPUs (Intel Xeon), summing to 65 s.", "r²SCAN+rVV10 relaxation, 3 runs (7 atoms): from 12 s (36 k-points, 6 steps) to 24 s (60 k-points, 9 steps) on 4 vCPUs (Intel Xeon), summing to 50 s.", "r²SCAN+rVV10 relaxation (7 atoms, 225 k-points, 4 steps): 13 s on 16 vCPUs (Intel Xeon).", "r²SCAN+rVV10 single point with band energies, 2 runs (7 atoms, 60 k-points): 10 s (bands at 20 k-points) and 19 s (bands at 88 k-points) on 4 vCPUs (Intel Xeon).", "r²SCAN+rVV10+SOC single point with band energies (7 atoms, 36 k-points, bands at 11 k-points): 9 s on 16 vCPUs (Intel Xeon).", "Together these used 16 vCPU-minutes."]}}